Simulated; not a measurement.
{"formula": "LiWSbO6", "space_group": "Pbcn", "property": "relaxed structure and formation energy", "method": {"name": "r²SCAN", "program": "our DFT code", "known_error": "On oxides and halides in our tests, it missed measured formation enthalpies by 0.07 eV per atom and volumes by 1% on average. Its competing phases and elements may have used any of our builds. Put on one zero, their energies agreed within 0.13 meV per atom in nine of ten, but about one magnetic run in fifty ended in another state."}, "notes": ["A learned potential took the relaxation's first steps, and DFT finished it. No distortion of lower symmetry was looked for, except any that an order of spins or orbitals brings, so the crystal may be unstable against one.", "The values with spin–orbit coupling rest on a further run, with no atom moved. All the others leave it out. In our tests on six compounds, our DFT code and VASP differed by 0.01 eV per atom on average in the coupling's effect on the formation energy.", "The hull is built from a list of measured and predicted phases of these elements, in the same method. Most of those were relaxed by a learned potential and then loosely by DFT, which in a few left the potential's cell as it was.", "In our tests the cohesive energies of 22 transition metals missed by 0.4 eV per atom on average, and a compound carries its elements' errors in proportion.", "A label such as O1 counts that element's sites, in the structure's order.", "The formation energy is relative to bcc Li, bcc W, rhombohedral Sb and O₂ molecules.", "In a wide-gap oxide of Ti, V, Nb, Ta, Mo or W, the gap in r²SCAN is typically 0 to 15% below the measured edge of absorption, by our tests."], "structure": {"cell": {"a": 4.683, "b": 17.485, "c": 4.992}, "sites": [["Li", "4c", 0, 0.0492, 0.25], ["W", "4c", 0, 0.3987, 0.25], ["Sb", "4c", 0, 0.7184, 0.25], ["O", "8d", 0.2047, 0.3646, 0.5584], ["O", "8d", 0.2431, 0.2933, 0.0777], ["O", "8d", 0.2475, 0.0415, 0.6047]], "relaxed_in": "r²SCAN", "before_relaxation": {"source": "a calculated one from the Materials Project", "space_group": "Pbcn", "cell": {"a": 4.759, "b": 17.741, "c": 5.094}, "sites": [["Li", "4c", 0, 0.0479, 0.25], ["W", "4c", 0, 0.3968, 0.25], ["Sb", "4c", 0, 0.7185, 0.25], ["O", "8d", 0.2062, 0.3638, 0.5609], ["O", "8d", 0.2399, 0.2933, 0.0798], ["O", "8d", 0.2462, 0.0424, 0.6061]]}}, "values": {"formation_energy_eV_per_atom": -2.062, "energy_above_hull_meV_per_atom": 0, "cohesive_energy_eV_per_atom": 5.3, "band_gap_eV": 3.27, "gap_is_direct": true, "least_direct_gap_eV": 3.27, "density_g_per_cm3": 6.64, "volume_Å3_per_atom": 11.36, "magnetic_order": "none", "formation_energy_with_spin_orbit_eV_per_atom": -2.051, "band_gap_with_spin_orbit_eV": 3.27, "least_direct_gap_with_spin_orbit_eV": 3.27, "dimensions_of_bonding": 3, "is_polar": false, "nearest_neighbours_Å": {"W–O": 1.74, "Sb–O": 1.98, "Li–O": 2.09}, "neighbours": {"Li": "6 O (2 at 2.09, 2 at 2.12 and 2 at 2.26 Å) [LiO₆ octahedron, angles 81 to 96°]", "W": "6 O (2 at 1.74, 2 at 1.91 and 2 at 2.33 Å) [WO₆ octahedron, uneven bonds, angles 73 to 106°]", "Sb": "6 O (2 at 1.98, 2 at 1.99 and 2 at 2.00 Å) [SbO₆ octahedron, angles 79 to 97°]", "O1": "1 W at 1.91 Å, 1 Sb at 1.99 Å (W–O–Sb 112°) and 1 Li at 2.26 Å", "O2": "2 Sb at 1.98 and 2.00 Å (129° apart) and 1 W at 2.33 Å", "O3": "1 W at 1.74 Å and 2 Li at 2.09 and 2.12 Å"}, "shortest_distances_of_other_pairs_Å": {"Li–Li": 3.03, "W–Sb": 3.23, "Li–W": 3.52, "Sb–Sb": 3.6, "Li–Sb": 3.77}, "lowest_mixture_of_other_formulas": [{"formula": "LiSbO3", "space_group": "Pnna", "share_of_atoms": 0.556, "formation_energy_eV_per_atom": -1.853, "structure_is_from": "the Materials Project"}, {"formula": "WO3", "space_group": "Pbcn", "share_of_atoms": 0.444, "formation_energy_eV_per_atom": -2.313, "structure_is_from": "the Materials Project"}], "energy_above_that_mixture_meV_per_atom": -5}, "notes_on_the_results": {"notes": ["Through its 6 O, Li shares edges with 2 Li, and corners with 6 W and 2 Sb. Through its 6 O, W shares edges with 2 Sb, and corners with 6 Li and 2 Sb. Through its 6 O, Sb shares edges with 2 W, and corners with 2 Li, 2 W and 4 Sb (Sb–O–Sb 129°).", "Learned potentials relaxed some other structures of this formula and put them higher, and DFT didn't calculate them. The nearest are in space groups P4_122 and Imma, and are estimated to lie about 100 and 115 meV per atom higher.", "The relaxed crystal is itself among the listed phases, one from the Materials Project, and the Materials Project or the COD lists a sample in its space group.", "No moments survive from a start with parallel spins.", "The band gap is direct, at Γ."]}, "run_times": {"relaxation_and_ground_state": ["The learned potential PET-MAD, first guess at the structure, which DFT may not use (36 atoms): 11 s on 4 vCPUs (AMD EPYC).", "Our DFT code, r²SCAN single point, 2 runs (36 atoms): 12 s (16 k-points) and 27 s (24 k-points, spin-polarised) on 4 vCPUs (AMD EPYC).", "Our DFT code, r²SCAN single point (36 atoms, 112 k-points): 10 s on 16 vCPUs (AMD EPYC).", "Our DFT code, r²SCAN relaxation (36 atoms, 24 k-points, 6 steps): 9 s on 16 vCPUs (AMD EPYC).", "Our DFT code, r²SCAN single point with band energies (36 atoms, 24 k-points, bands at 57 k-points): 17 s on 16 vCPUs (AMD EPYC).", "Our DFT code, r²SCAN single point with band energies (36 atoms, 24 k-points, bands at 4 k-points): 16 s on 4 vCPUs (AMD EPYC).", "Our DFT code, r²SCAN+SOC single point with band energies (36 atoms, 16 k-points, bands at 13 k-points): 19 s on 16 vCPUs (AMD EPYC).", "Together these used 19 vCPU-minutes."]}}